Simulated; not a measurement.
{"formula": "RbH3Te", "space_group": "Pnnm", "property": "band gap", "method": {"name": "HSE06, without phonons or spin–orbit coupling, but for the values that name the coupling", "program": "dft", "known_error": "In our tests on 150 semiconductors to which it gave 1 to 4 eV, HSE06 missed the measured gap by 0.3 eV on average, and was up to about 1 eV too narrow in ionic ones."}, "notes": ["The change that spin–orbit coupling makes to the gap is from HSE06 made self-consistent with it.", "In our tests on 16 gaps under 4 eV, HSE06 with the coupling was 0.2 eV narrower than measured on average, and it can be 1 eV narrower in an ionic crystal.", "Coordinates of k are in the reciprocal axes of the conventional cell."], "structure": {"cell": {"a": 6.696, "b": 11.071, "c": 5.827}, "sites": [["Rb", "4g", 0.0167, 0.3121, 0], ["H", "4e", 0, 0, 0.4357], ["H", "4g", 0.4367, 0.7527, 0], ["H", "4g", 0.4495, 0.6853, 0], ["Te", "4g", 0.2912, 0.007, 0]], "relaxed_in": "r²SCAN", "starting_structure": "a calculated one from the Alexandria database"}, "values": {"band_gap_eV": 1.32, "gap_type": "indirect", "valence_top_at": "Γ", "conduction_bottom_at": "zone-boundary point k = (0.5, 0, 0.5)", "least_direct_gap_eV": 1.57, "least_direct_gap_at": "zone-boundary point k = (0.5, 0.5, 0.5)", "band_gap_with_spin_orbit_eV": 1.17, "least_direct_gap_with_spin_orbit_eV": 1.49}, "ground_state": {"method": "r²SCAN", "program": "dft", "energy_above_hull_meV_per_atom": 24, "band_gap_eV": 0.84, "band_gap_with_spin_orbit_eV": 0.71, "magnetic_order": "none"}, "notes_on_the_results": {"notes": ["The remaining notes are on the crystal's structure and ground state.", "The crystal's relaxation began in space group P2_1/c with 20 atoms in the primitive cell, and ended within 0.03 Å of the higher symmetry of space group Pnnm."]}, "run_times": {"this_property": ["HSE06 single point with band energies (20 atoms, 40 k-points, bands at 5 k-points): 13 s on 32 vCPUs (AMD EPYC).", "HSE06 single point with band energies (20 atoms, 8 k-points, bands at 1 k-point): 9 s on 16 vCPUs (Intel Xeon).", "HSE06+SOC single point with band energies (20 atoms, 8 k-points, bands at 1 k-point): 62 s on 16 vCPUs (Intel Xeon).", "Together these used 26 vCPU-minutes."]}}